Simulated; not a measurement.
{"formula": "Ba8Rh3Ag2", "space_group": "C2/m", "property": "relaxed structure and formation energy", "method": {"name": "r²SCAN", "program": "dft", "known_error": "On alloys and other crystals with few anions or none in our tests, it missed measured formation enthalpies by 0.05 eV per atom and volumes by 1.5% on average. Its competing phases and elements may have used any of our builds. Put on one zero, their energies agreed within 0.13 meV per atom in nine of ten, but about one magnetic run in fifty ended in another state."}, "notes": ["A learned potential took the relaxation's first steps, and DFT finished it. No distortion of lower symmetry was looked for, except any that an order of spins or orbitals brings, so the crystal may be unstable against one.", "The hull is built from a list of measured and predicted phases of these elements, in the same method. Most of those were relaxed by a learned potential and then loosely by DFT, which in a few left the potential's cell as it was.", "In our tests the cohesive energies of 22 transition metals missed by 0.4 eV per atom on average, and a compound carries its elements' errors in proportion.", "The states at the Fermi level are averaged over about 0.1 eV.", "A label such as Ba1 counts that element's sites, in the structure's order.", "The formation energy is relative to bcc Ba, fcc Rh and fcc Ag.", "Our list of phases has no other structure of this formula, so none was compared.", "r²SCAN can give a metal moments that are too large, or that the real one lacks, and can choose the wrong order."], "caution": "Some of these results are doubtful; see the notes after them.", "values": {"formation_energy_eV_per_atom": -0.193, "energy_above_hull_meV_per_atom": 46, "cohesive_energy_eV_per_atom": 3.14, "band_gap_eV": 0.0, "states_at_fermi_level_per_eV_per_atom": 0.55, "unenhanced_sommerfeld_coefficient_mJ_per_K2_per_mol_of_atoms": 1.29, "density_g_per_cm3": 4.95, "volume_Å3_per_atom": 41.84, "magnetic_order": "ferromagnetic", "kind_of_order_is_decided_in_this_method": false, "net_moment_μB_per_formula_unit": 0.63, "dimensions_of_bonding": 3, "is_polar": false, "nearest_neighbours_Å": {"Ba–Rh": 2.99, "Ba–Ag": 3.37}, "neighbours": {"Ba1": "3 Rh (1 at 3.04 and 2 at 3.19 Å) and 1 Ag at 3.46 Å", "Ba2": "2 Rh at 2.99 Å (94° apart) and 1 Ag at 3.49 Å", "Ba3": "2 Rh at 3.06 and 3.08 Å and 2 Ag at 3.37 and 3.40 Å", "Rh1": "6 Ba (2 at 3.04 and 4 at 3.08 Å) [octahedron, angles 86 to 94°]", "Rh2": "6 Ba (2 at 2.99, 2 at 3.06 and 2 at 3.19 Å) [octahedron, angles 83 to 96°]", "Ag": "6 Ba at 3.37 to 3.49 Å"}, "shortest_distances_of_other_pairs_Å": {"Rh–Ag": 3.9}, "lowest_mixture_of_other_formulas": [{"formula": "Ba3Rh", "space_group": "C2/m", "share_of_atoms": 0.615, "formation_energy_eV_per_atom": -0.224, "structure_is_by_analogy": true}, {"formula": "BaAg2", "space_group": "P6/mmm", "share_of_atoms": 0.231, "formation_energy_eV_per_atom": -0.291, "structure_is_from": "the Materials Project"}, {"formula": "BaRh", "space_group": "R-3m", "share_of_atoms": 0.154, "formation_energy_eV_per_atom": -0.223, "structure_is_from": "Alexandria"}], "energy_above_that_mixture_meV_per_atom": 46}, "structure": {"cell": {"a": 15.309, "b": 9.145, "c": 7.772, "beta": 90.92}, "sites": [["Ba", "4i", 0.1076, 0, 0.3319], ["Ba", "4i", 0.3884, 0, 0.6396], ["Ba", "8j", 0.1105, 0.2392, 0.8301], ["Rh", "2a", 0, 0, 0], ["Rh", "4h", 0, 0.261, 0.5], ["Ag", "4i", 0.255, 0, 0.9999]], "relaxed_in": "r²SCAN", "before_relaxation": {"source": "a calculated one from the Alexandria database", "space_group": "C2/m", "cell": {"a": 15.308, "b": 9.214, "c": 7.892, "beta": 90.71}, "sites": [["Ba", "4i", 0.1097, 0, 0.3336], ["Ba", "4i", 0.3847, 0, 0.6389], ["Ba", "8j", 0.1112, 0.2402, 0.8297], ["Rh", "2a", 0, 0, 0], ["Rh", "4h", 0, 0.2578, 0.5], ["Ag", "4i", 0.2548, 0, 0.9985]]}}, "notes_on_the_results": {"notes": ["The BaAg₂ in the mixture lies 7 meV per atom below a measured form, which is in space group Imma (COD 2009180).", "The magnetic order is undecided, since no order with opposed spins was tried."]}, "run_times": {"relaxation_and_ground_state": ["The learned potential PET-MAD, first guess at the structure, which DFT may not use (13 atoms): 13 s on 4 vCPUs (AMD EPYC).", "r²SCAN single point, 2 runs (13 atoms): 24 s (72 k-points, light settings) and 31 s (24 k-points, spin-polarised) on 4 vCPUs (AMD EPYC).", "r²SCAN single point, 2 runs (13 atoms, 72 k-points, spin-polarised, light settings): 14 to 15 s each on 16 vCPUs (AMD EPYC).", "r²SCAN relaxation, 3 runs (13 atoms): from 29 s (192 k-points, 4 steps) to 59 s (80 k-points, spin-polarised, 6 steps) on 16 vCPUs (AMD EPYC), summing to 2.4 min.", "r²SCAN single point with band energies (13 atoms, 192 k-points, bands at 121 k-points, spin-polarised): 96 s on 16 vCPUs (AMD EPYC).", "Together these used 76 vCPU-minutes."]}}